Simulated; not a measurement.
{"formula": "As2SeS2", "space_group": "P2_1/c", "property": "point defect", "of": {"defect": "N on S's site", "site": ["S", "4e", 0.3688, 0.6313, 0.3831]}, "method": {"name": "HSE06 supercell at one k-point, with the atoms held where r²SCAN+rVV10 left them after a search in PBEsol, and corrected for its size", "program": "VASP 6.6.1, with our DFT code for the band gap and the permittivities, and pydefect 0.10.1 for the correction"}, "notes": ["Charges from +3 to −1 were calculated, in a supercell of 60 atoms whose images lie 9.5 Å apart. There, at one mean-value k-point, away from Γ, VASP relaxed 17 defect structures with PBEsol, and then, with r²SCAN+rVV10, the best at each charge that the defect held. A relaxation stops, often at its first step in the second functional, once it is predicted to gain under 4 meV more in the first or 8 meV in the second, and that gain is counted. One that runs out of steps may have up to 50 meV left. The size correction (after Kumagai and Oba) uses a static permittivity of 7.8 to 15.4 by axis. Of two sites it is on the one that is lowest at a charge of −1, by 0.02 eV in PBEsol. Its other charges were started only there, and on another site its levels may differ.", "VASP then ran HSE06 on six of the defect's structures and on the perfect cell, with the atoms held. Those are the states that were stable in r²SCAN or might become so, and the hybrid hasn't tested any other charge. The valence-band top is the perfect cell's highest level, moved by r²SCAN's step from its k-point to the true top, and the gap of 1.8 eV is HSE06's by our DFT code.", "Only the nearest neighbours are listed, so longer bonds may be left out.", "The remaining notes are on the crystal's structure and ground state.", "The gap in r²SCAN+rVV10 is typically 20 to 30% too narrow, by our tests."], "caution": "Some of these results are doubtful; see the notes after them.", "values": {"host_band_gap_eV": 1.79, "stable_charges": null, "transition_levels": [{"charges": "+2/0", "above_valence_band_eV": null, "below_conduction_band_eV": null}, {"charges": "0/-1", "above_valence_band_eV": 0.6, "below_conduction_band_eV": 1.19}]}, "structure": {"cell": {"a": 4.483, "b": 9.459, "c": 11.922, "beta": 107.48}, "sites": [["As", "4e", 0.053, 0.1288, 0.2786], ["As", "4e", 0.288, 0.673, 0.9832], ["Se", "4e", 0.1803, 0.0825, 0.6633], ["S", "4e", 0.0603, 0.7044, 0.5987], ["S", "4e", 0.3688, 0.6313, 0.3831]], "relaxed_in": "r²SCAN+rVV10", "starting_structure": "a calculated one from the Materials Project"}, "ground_state": {"method": "r²SCAN+rVV10", "program": "our DFT code", "energy_above_hull_meV_per_atom": 20, "magnetic_order": "none"}, "notes_on_the_results": {"notes": ["At a charge of +1 it was run only without spin, between two states that have spin. So a lower state there may have been missed, and the level that skips it isn't settled.", "As the Fermi level rises through the gap, the defect's charge seems to go from +2 to 0, then −1. (+2/0) isn't settled, and came out 0.07 eV above the valence-band top and 1.73 eV below the conduction-band bottom. It takes more than one electron at once, but there the charge +1 lies 0.01 eV higher, so near that a negative U isn't shown. (0/−1) lies 0.60 eV above the valence-band top and 1.19 eV below the conduction-band bottom.", "Counting from the valence-band top, the study from r²SCAN+rVV10's energies, in the same gap, has (+2/0) at 0.05 eV; (0/−1) at 0.59 eV.", "At a charge of −1, it has 2 As at 1.78 Å, where S had 2 As at 2.26 to 2.29 Å, and lies 0.4 Å off the site. At a charge of 0, with one unpaired electron and 49% of the atoms' spin on one N, it has 2 As at 1.79 Å, where S had 2 As at 2.26 to 2.29 Å, and lies 0.5 Å off the site. At a charge of +2, with one unpaired electron and 73% of the atoms' spin on one S and one N, it has 1 S at 1.68 Å and 2 As at 1.93 to 1.98 Å, where S had 2 As at 2.26 to 2.29 Å, and lies 0.6 Å off the site, and one S atom has moved 1.7 Å towards the defect's site.", "At a charge of +2, HSE06 leaves a force of 0.8 eV/Å, net of any in the perfect cell, on an atom, so that state might gain up to some tenths of an eV by relaxing.", "That near the valence-band top, and at so high a charge, (+2/0) may not lie in the gap at all, given the error of the correction for the cell's size.", "The remaining notes are on the crystal's structure and ground state.", "The crystal's relaxation moved far from the starting structure.", "The crystal lies 20 meV per atom above another structure of this formula, one from our own calculations in space group P2_1/c too but with its atoms arranged differently."], "on_the_method": {"known_error": "Only two deep acceptors' levels were checked, which were 0.06 and 0.13 eV deeper than measured."}}, "run_times": {"this_property": ["Our DFT code, r²SCAN single point (20 atoms, 20 k-points): 13 s on 4 vCPUs (AMD EPYC).", "Our DFT code, r²SCAN single point (20 atoms, 84 k-points): 14 s on 16 vCPUs (AMD EPYC).", "Our DFT code, r²SCAN single point with band energies, 2 runs (20 atoms, 20 k-points): 9 s (bands at 19 k-points) and 15 s (bands at 63 k-points) on 16 vCPUs (AMD EPYC).", "Our DFT code, HSE06 single point with band energies (20 atoms, 45 k-points, bands at 2 k-points): 3.9 min on 32 vCPUs (AMD EPYC).", "Our DFT code, r²SCAN single point with band energies (20 atoms, 48 k-points, bands at 4 k-points): 9 s on 16 vCPUs (AMD EPYC).", "Our DFT code, r²SCAN DFPT Γ-point phonons, permittivity and Born charges with their ground state (20 atoms, 48 k-points, further k-points of its own for the field's response): 2.5 min on 16 vCPUs (AMD EPYC).", "pydefect, finite-size charge corrections, 29 runs: 2 to 6 s each on 4 vCPUs, summing to 94 s.", "Its runs, timed or not, include those on the perfect crystal, and the semilocal search for the defect's structures."]}}